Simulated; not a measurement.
{"formula": "CH4N8O4", "space_group": "Pc", "property": "Bader charges", "method": {"name": "r²SCAN+rVV10, with Bader's analysis of the density", "program": "our DFT code", "known_error": "In our tests on over 100 crystals, our DFT code's and VASP's mean charges of an element differed by 0.01 e in the median, and by about 0.3 e at most, in perchlorates, where our DFT code's match a calculation with all the electrons."}, "notes": ["Sites are numbered by element in the order of the structure's list, and are given only where an element's atoms differ by 0.05 e or more.", "A Bader charge is not an oxidation state: in a salt it's usually smaller, and in an alloy it also counts how the atoms share the space.", "Our own script averages the atoms' charges, and gives any maximum of the density on a bond between two like atoms of a non-metal or metalloid to those atoms.", "The remaining notes are on the crystal's structure and ground state.", "In a crystal of molecules, the gap in r²SCAN+rVV10 was typically 35 to 45% narrower than by G₀W₀ in our tests."], "values": {"mean_charges_e": {"C": 1.77, "H": 0.55, "O": -0.52, "N": -0.24}, "charges_of_unlike_sites_e": {"O1": -0.51, "O2": -0.55, "O3": -0.53, "O4": -0.47, "N1": 0.66, "N2": -1.33, "N3": 0.67, "N4": -0.01, "N5": -0.04, "N6": -0.85, "N7": -0.13, "N8": -0.86}, "mean_basin_volumes_Å3": {"C": 5.1, "H": 2.1, "O": 14.4, "N": 11.7}}, "structure": {"cell": {"a": 4.507, "b": 9.402, "c": 8.915, "beta": 119.33}, "sites": [["C", "2a", 0.0002, 0.2215, 0.0004], ["H", "2a", 0.0944, 0.1989, 0.2624], ["H", "2a", 0.1575, 0.3688, 0.8872], ["H", "2a", 0.3044, 0.3913, 0.1081], ["H", "2a", 0.7535, 0.1334, 0.7462], ["O", "2a", 0.1074, 0.2334, 0.6802], ["O", "2a", 0.2627, 0.1877, 0.491], ["O", "2a", 0.3929, 0.4661, 0.3255], ["O", "2a", 0.7174, 0.4475, 0.601], ["N", "2a", 0.0737, 0.2501, 0.5364], ["N", "2a", 0.168, 0.3346, 0.9976], ["N", "2a", 0.6438, 0.4154, 0.454], ["N", "2a", 0.6733, 0.0299, 0.9266], ["N", "2a", 0.7773, 0.0514, 0.085], ["N", "2a", 0.8077, 0.132, 0.8713], ["N", "2a", 0.8288, 0.3277, 0.4075], ["N", "2a", 0.9798, 0.1678, 0.135]], "relaxed_in": "r²SCAN+rVV10", "starting_structure": "a measured one from the Crystallography Open Database"}, "ground_state": {"method": "r²SCAN+rVV10", "program": "our DFT code", "energy_above_hull_meV_per_atom": 574, "magnetic_order": "none"}, "run_times": {"this_property": ["Our DFT code, r²SCAN+rVV10 single point with Bader charges (34 atoms, 120 k-points): 48 s on 16 vCPUs (Intel Xeon)."]}}